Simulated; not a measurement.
{"step": "Ru(CH2CHCHCH2)(PhEt)* → Ru(CH2CHCHCH)(PhEt)* + H*", "abbreviations": {"PhEt": "ethylbenzene, C8H10"}, "face": "Ru(10-11)", "about": "Part of a network of reactions for the thermal atomic layer deposition of Ru on itself. The slab was cut from the crystal at rev-vdW-DF2's lattice (a = 2.711, c = 4.276 Å), and is 6.5 Å thick, with its lowest 50% of atoms held. In rev-vdW-DF2 its surface energy is 10% above that of the lowest face that was tried, (0001). In rev-vdW-DF2's tests of this slab with Cl, CO and an adatom, a finer k-mesh than the energies' moved an energy of adsorption by up to 0.02 eV (1.0%), a wider cell (where the site was the same) by 0.008 eV (0.4%), and more held layers by 0.09 eV (4.8%), where the percentages are of those energies' mean size.", "method": "Plane-wave PAW DFT in our DFT code. rev-vdW-DF2 made the structures and vibrations, from starts that learned potentials proposed, and r²SCAN+rVV10, optB88-vdW and RPBE are single points on those structures. optB88-vdW is close kin to rev-vdW-DF2, so their agreement shows little, and RPBE has no dispersion, so it binds large fragments too weakly. A star marks what is adsorbed. Each fragment is alone in its cell on a clean face, where a film that grows is crowded and rough. Energies are electronic, with no zero-point energy unless they say so. The slab is Ru96, with its lowest 48 atoms held, in a cell of 1.59 nm² by 25 Å, with a dipole correction. Its k-mesh is 2×2 shifted for structures and 2×2 shifted for energies, which are extrapolated from a Gaussian smearing of 0.2 eV. Each energy had a search for lower electronic states. rev-vdW-DF2's also tested for a magnet, and the other methods have spin only where it found one. Wavenumbers are with the slab held still, so by the reduced mass the stretch of a bond to one of its atoms is too low, by up to about half where that atom is much the lighter. Reactants and products are each at their lowest found, and apart, from runs that aren't among those timed here. For a metal complex that any cycle doses, a whole silane, H2, O2, O3 and N2O, that is only among the forms in which it lands from the gas. Free molecules and solids were relaxed in rev-vdW-DF2 too, in cells and meshes of their own, and each method has one cutoff for them and the slab. Atoms count as bonded within 1.22 times the sum of their covalent radii plus 0.1 Å, and hollows of different stacking aren't told apart.", "search": "The learned potential PET-MAD began 18 scans and 40 guesses with the bonds half made, and refined the lowest, which it also tried at 24 other places. Another learned potential climbed from 32 copies of the lowest tops. A second search began from a low pose of Ru(CH2CHCHCH2)(PhEt)* that DFT had relaxed. DFT tried 5 of the lowest paths, and a lower one may exist. Moves between sites and conformers are taken to be faster than the step. One calculator jumped between all these structures, which is the likely cause of any warning on its trajectory's energy.", "known_errors": ["Against 15 barriers of small molecules on Ru, Rh, Ir and NiAl, derived from measurements (three are those of functionals that match molecular beams, one of them RPBE), the mean absolute error was 0.41 eV (46% of the mean size) in rev-vdW-DF2, 0.50 (55%) in r²SCAN+rVV10, 0.35 (39%) in optB88-vdW and 0.16 (18%) in RPBE. On average rev-vdW-DF2 put the 7 from the gas 0.56 eV (77%) too low, the 5 splittings on the surface 0.29 eV (31%) too low and the 3 recombinations 0.28 eV (22%) too high. In rev-vdW-DF2, 29 differences between them of over 0.2 eV (0.87 on average) were 58% off, and 86% had the right sign. So rev-vdW-DF2 missed our pass mark (0.2 eV and 25%, with differences under 50% off and 85% right in sign). RPBE met it. Trends between faces are barely tested. No measured case had a halogen, a precursor or a large ligand, or was on Mo or a silicide.", "In all 26 whole reactions that were checked against tabulated enthalpies (of metal halides, carbonyls and RuO₄), all four methods put the way from the gaseous precursor to the film too far uphill, by a mean 1.6 to 1.9 eV a molecule (47% to 57% of the mean size). Their spread doesn't show this error, and how it's shared among the steps is unknown.", "A random 162 steps were searched again on PET-MAD alone, about three times as hard and from another seed. In rev-vdW-DF2 its top was over 0.1 eV lower (about 14% of a typical barrier) in 24, and that much higher in 11. Only 10 of the lower ones were converged saddles that lead to the products, and those were at most 0.5 eV lower.", "As a test of the program alone, VASP made r²SCAN+rVV10 single points on the same structures for 1099 steps of smaller fragments without spin. Its barriers differed from our DFT code's by a mean 0.004 eV (0.6% of their mean size), and by at most 0.03."], "outcome": "The top is a saddle that was converged on DFT's forces, with a negative curvature along its mode. DFT relaxations from its two sides gave the structures before and after it. Those could stop at 0.05 eV/Å, so either may be a shelf and no true minimum.", "top_above_the_reactants_eV": {"rev-vdW-DF2": 0.34, "r²SCAN+rVV10": 0.34, "optB88-vdW": 0.4, "RPBE": 0.39, "range": "0.06 eV, 16% of their mean size (0.06 eV without RPBE)"}, "top_above_the_free_molecule_eV": {"rev-vdW-DF2": -4.7, "r²SCAN+rVV10": -5.34, "optB88-vdW": -4.45, "RPBE": -1.57, "range": "3.77 eV, 94% of their mean size (0.89 eV without RPBE)", "signs": "agree"}, "reaction_energy_eV": {"rev-vdW-DF2": -0.06, "r²SCAN+rVV10": -0.11, "optB88-vdW": -0.01, "RPBE": -0.01, "range": "0.10 eV, of values near zero (0.10 eV without RPBE)", "signs": "too near zero to tell"}, "rates": {"about": "By transition-state theory, at kT/h over the highest in free energy of the top and the two sides, with no tunnelling, diffusion or count of equivalent paths. Where two fragments meet, a constant is per site, and is to be multiplied by both coverages. The adsorbate's atoms vibrate harmonically on a rigid slab, with imaginary modes and those under 50 cm⁻¹ raised to that, which understates the entropy of what is loosely bound.", "°C": [200, 300, 400], "forward": {"rev-vdW-DF2_zero_point_change_to_the_top_eV": -0.13, "rev-vdW-DF2_prefactor_over_the_top_at_300_°C_per_s": "7.0e+12", "log10_rate_constant_per_s": {"rev-vdW-DF2": [10.6, 11.0, 11.3], "r²SCAN+rVV10": [10.5, 11.0, 11.3], "optB88-vdW": [9.9, 10.5, 10.9], "RPBE": [10.0, 10.5, 10.9], "range": [0.7, 0.5, 0.4], "range_without_RPBE": [0.7, 0.5, 0.4]}}, "backward": {"rev-vdW-DF2_zero_point_change_to_the_top_eV": 0.0, "rev-vdW-DF2_prefactor_over_the_top_at_300_°C_per_s": "1.4e+13", "log10_rate_constant_per_s": {"rev-vdW-DF2": [8.9, 9.7, 10.2], "r²SCAN+rVV10": [8.3, 9.2, 9.8], "optB88-vdW": [8.8, 9.6, 10.1], "RPBE": [8.8, 9.6, 10.2], "range": [0.6, 0.5, 0.4], "range_without_RPBE": [0.6, 0.5, 0.4]}}, "from_the_gas": {"about": "Of an ideal gas that is trapped at every collision, and then either leaves or takes this step, on 15 sites a nm².", "collisions_per_site_and_s_at_10_Pa": [5000.0, 4500.0, 4200.0], "log10_chance_per_collision": {"rev-vdW-DF2": [0.0, 0.0, 0.0], "r²SCAN+rVV10": [0.0, 0.0, 0.0], "optB88-vdW": [0.0, 0.0, 0.0], "RPBE": [0.0, 0.0, 0.0], "range": [0.0, 0.0, 0.0], "range_without_RPBE": [0.0, 0.0, 0.0]}}}, "in_rev-vdW-DF2": {"apart": {"Ru(CH2CHCHCH2)(PhEt)*": "Ru to 5 Ru; C to 2 Ru (×2); C to 1 Ru (×6)", "Ru(CH2CHCHCH)(PhEt)*": "Ru to 4 Ru; C to 1 Ru (×7); C to 2 Ru", "H*": "H to 3 Ru"}, "along_the_path": {"before": {"eV_against_the_top_on_the_structures_mesh": -0.34, "parting_C2–H3_Å": 1.15, "bonded": "Ru to 5 Ru; C to 2 Ru (×2); H to 1 Ru; C to 1 Ru (×6)"}, "top": {"eV_against_the_top_on_the_structures_mesh": 0.0, "parting_C2–H3_Å": 1.64, "bonded": "Ru to 5 Ru; C to 2 Ru (×2); H to 1 Ru; C to 1 Ru (×6)"}, "after": {"eV_against_the_top_on_the_structures_mesh": -0.55, "parting_C2–H3_Å": 2.81, "bonded": "Ru to 5 Ru; C to 2 Ru (×2); H to 3 Ru; H to 1 Ru; C to 1 Ru (×6)"}}, "at_the_top": {"bonds_to_the_slab_Å": {"Ru1–Ru(s)": [2.33, 2.37, 2.83, 2.85, 2.9], "C2–Ru(s)": [2.08, 2.17], "H3–Ru(s)": [1.67], "C5–Ru(s)": [2.19, 2.43], "C7–Ru(s)": [2.23], "C19–Ru(s)": [2.36], "C20–Ru(s)": [2.28], "C22–Ru(s)": [2.14], "C24–Ru(s)": [2.29], "C26–Ru(s)": [2.37]}, "own_bonds_Å": {"C2–C5": 1.48, "C5–H6": 1.15, "C5–C7": 1.45, "Ru1–C9": 2.19, "C7–C9": 1.46, "C12–C16": 1.53, "C16–C19": 1.51, "C19–C20": 1.43, "C20–C22": 1.46, "C22–C24": 1.46, "C24–C26": 1.43, "Ru1–C28": 2.16, "C19–C28": 1.46, "C26–C28": 1.45}, "bader_charge_e": -0.79, "bader_charges_e": {"Ru1": 0.3, "C2": -0.29, "C5": -0.18, "C7": -0.1, "C9": -0.16, "C12": 0.03, "C16": 0.06, "C19": -0.08, "C20": -0.13, "C22": -0.1, "C24": -0.12, "C26": -0.1, "C28": -0.12}, "work_function_eV": {"clean": 5.2, "with_it": 4.16}, "d_band_centre_of_the_bonded_atoms_when_clean_eV": -1.38, "largest_move_of_a_slab_atom_Å": 0.23, "wavenumbers_cm-1": "827i 48 63 89 97 106 129 138 183 189 195 204 215 220 271 329 334 343 352 373 405 445 464 481 494 514 524 561 576 618 656 702 763 768 786 804 808 834 841 862 867 902 912 935 944 963 985 1022 1027 1035 1068 1072 1095 1116 1136 1182 1205 1254 1280 1281 1307 1327 1351 1354 1361 1378 1398 1403 1409 1443 1448 1799 2456 2833 2898 2926 2940 2942 2953 2956 2976 3004 3007 3012 3014 3025 3068", "structure_Å": "Ru1 0.00 0.00 1.42; C2 4.38 -0.93 1.49; H3 5.83 -1.68 1.47; H4 4.65 -0.36 2.39; C5 3.39 -2.01 1.67; H6 3.81 -3.07 1.77; C7 2.10 -1.91 2.32; H8 1.66 -2.87 2.62; C9 1.46 -0.72 2.89; H10 0.87 -0.94 3.80; H11 2.12 0.15 3.04; C12 -3.51 -0.74 4.57; H13 -3.84 -1.70 5.00; H14 -4.37 -0.06 4.59; H15 -2.74 -0.32 5.23; C16 -2.99 -0.94 3.14; H17 -2.16 -1.66 3.13; H18 -3.79 -1.38 2.52; C19 -2.54 0.37 2.52; C20 -3.53 1.26 2.00; H21 -4.58 0.95 2.14; C22 -3.30 2.70 1.85; H23 -4.09 3.36 2.21; C24 -1.92 3.15 2.03; H25 -1.77 4.23 2.19; C26 -0.92 2.28 2.54; H27 -0.01 2.72 2.96; C28 -1.24 0.91 2.93; H29 -0.82 0.55 3.88; Ru(s) 1.27 0.90 -0.32; Ru(s) -0.72 -1.46 -0.30; Ru(s) -0.77 2.45 0.19; Ru(s) -2.59 0.28 0.17; Ru(s) 1.89 -1.65 0.12; Ru(s) 5.74 -1.32 -0.15; Ru(s) 3.80 0.48 0.06; Ru(s) 3.99 -3.41 -0.23; Ru(s) -3.46 2.85 -0.28"}}, "notes": ["Whatever has over nine atoms other than H is in a wider cell than the rest. Each energy is taken against its own cell's clean slab."], "notes_on_the_results": {"doubts": ["Ru(CH2CHCHCH2)(PhEt)* has a ring that lies on the slab, and holds its Ru by only one carbon, so it's well on the way to splitting."]}, "run_times": ["a search for a fragment's poses with the learned potential PET-MAD (125 atoms): 1,212 s on 16 vCPUs (AMD EPYC).", "a search for a step's saddles with the learned potential PET-MAD, 2 runs (125 atoms): 710 to 1,438 s each on 16 vCPUs (AMD EPYC).", "rev-vdW-DF2 search for a saddle and its ends in our DFT code, with the learned potential PET-MAD choosing the steps, 3 runs (125 atoms): 812 to 1,412 s each on 16 vCPUs (AMD EPYC).", "rev-vdW-DF2 relaxation of a slab in our DFT code (96 atoms): 107 s on 16 vCPUs (Intel Xeon).", "rev-vdW-DF2 single point on a slab in our DFT code, with a search for lower electronic states, 3 runs (96 to 125 atoms): 45 to 730 s each on 16 vCPUs (AMD EPYC, Intel Xeon).", "r²SCAN+rVV10 single point on a slab in our DFT code, with a search for lower electronic states, 2 runs (96 to 125 atoms): 315 to 422 s each on 16 vCPUs (AMD EPYC, Intel Xeon).", "optB88-vdW single point on a slab in our DFT code, with a search for lower electronic states, 2 runs (96 to 125 atoms): 58 to 71 s each on 16 vCPUs (AMD EPYC).", "RPBE single point on a slab in our DFT code, with a search for lower electronic states, 2 runs (96 to 125 atoms): 39 to 95 s each on 16 vCPUs (AMD EPYC, Intel Xeon).", "searches for saddles and their ends with a learned potential, and not DFT (125 atoms): 26 s on one shared H100.", "rev-vdW-DF2 force constants of an adsorbate by finite differences in our DFT code, 5 runs (125 atoms): 1,227 to 2,062 s each on 16 vCPUs (AMD EPYC, Intel Xeon)."]}